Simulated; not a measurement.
{"formula": "MoSi2", "space_group": "P6_222", "property": "Seebeck coefficient against doping and temperature", "of": {"carriers": "holes"}, "method": {"name": "Boltzmann equation at a constant relaxation time, on HSE06's bands with spin–orbit coupling, as our own script fitted them to its levels and r²SCAN's", "program": "The DFT code and BoltzTraP2 26.3.1", "known_error": "In our tests on 16 doped crystals with gaps under 1 eV in r²SCAN, it missed 66 measured coefficients by 20 μV/K in the median, and nine in ten by under 70."}, "notes": ["BoltzTraP2 interpolated the bands from 115 k-points that symmetry leaves distinct, and misses further points near the edges by about 2 meV.", "In an intermetallic compound of a transition metal, HSE06 can make the gap far too wide.", "The undoped values hang on the gap, and the coefficient above all on the assumption that electrons and holes have the same relaxation time. At 300 K they hold only for a perfect crystal, since a real one's defects can outnumber so few carriers. At 300 K the coefficient can be tens of μV/K off, since the sums count no state over 18 kT from the Fermi level.", "Each mass is that of one parabolic band with as many holes and the same conductivity or Seebeck coefficient. Those are of the holes alone, and count the undoped crystal's own among them.", "The values without an axis are for grains of all orientations side by side.", "While one sign of carrier conducts, the coefficient depends on how the relaxation time changes with energy, and not on its length. The second set of values has scattering in proportion to the density of states, which in doped crystals missed measurements by more, nearly always falling short, and sometimes had the wrong sign.", "Doping only moves the Fermi level in the static crystal's bands, which is crude at 10²¹ per cm³. Phonon drag and polarons are left out, and whether the crystal can be so doped or so heated isn't calculated.", "The remaining notes are on the crystal's structure and ground state.", "A real form can lie above another if it is made at high pressure or temperature. DFT can also misrank two forms, as r²SCAN puts rutile above anatase, and hcp Co above bcc.", "In an intermetallic compound, boride, carbide or silicide of a transition metal, the gap in r²SCAN can be too wide as well as too narrow."], "caution": "Some of these results are doubtful; see the notes after them.", "values": {"net_doping_per_cm3": [1e+18, 1e+19, 1e+20, 1e+21], "seebeck_coefficient_microvolt_per_K": {"300 K": [497, 302, 127, 36], "600 K": [430, 392, 206, 76], "900 K": [84, 312, 260, 111]}, "seebeck_coefficient_with_scattering_by_density_of_states_microvolt_per_K": {"300 K": [445, 252, 88, 6], "600 K": [366, 335, 152, 18], "900 K": [49, 250, 194, 39]}, "seebeck_coefficient_by_axis_microvolt_per_K": {"a": {"300 K": [496, 300, 126, 32], "600 K": [404, 388, 202, 63], "900 K": [27, 280, 250, 93]}, "c": {"300 K": [499, 303, 129, 43], "600 K": [474, 398, 212, 92], "900 K": [190, 363, 275, 132]}}, "conductivity_over_relaxation_time_1e18_per_ohm_m_s": {"300 K": [0.056, 0.55, 5.4, 44], "600 K": [0.067, 0.52, 5.1, 42], "900 K": [0.44, 0.66, 4.8, 40]}, "conductivity_over_relaxation_time_by_axis_1e18_per_ohm_m_s": {"a": {"300 K": [0.051, 0.51, 4.9, 38], "600 K": [0.062, 0.48, 4.6, 35], "900 K": [0.43, 0.6, 4.2, 32]}, "c": {"300 K": [0.064, 0.64, 6.2, 56], "600 K": [0.076, 0.62, 6.1, 56], "900 K": [0.47, 0.78, 5.9, 56]}}, "undoped_seebeck_coefficient_microvolt_per_K": {"300 K": -46, "600 K": -3, "900 K": 41}, "undoped_seebeck_coefficient_with_scattering_by_density_of_states_microvolt_per_K": {"300 K": -132, "600 K": -48, "900 K": 13}, "undoped_seebeck_coefficient_by_axis_microvolt_per_K": {"a": {"300 K": -120, "600 K": -60, "900 K": -17}, "c": {"300 K": 101, "600 K": 110, "900 K": 151}}, "undoped_conductivity_over_relaxation_time_1e18_per_ohm_m_s": {"300 K": 8.4e-05, "600 K": 0.043, "900 K": 0.44}, "undoped_conductivity_over_relaxation_time_by_axis_1e18_per_ohm_m_s": {"a": {"300 K": 8.4e-05, "600 K": 0.043, "900 K": 0.43}, "c": {"300 K": 8.5e-05, "600 K": 0.043, "900 K": 0.45}}, "undoped_carriers_of_each_sign_per_cm3": {"300 K": 710000000000000.0, "600 K": 4e+17, "900 K": 4.8e+18}, "fermi_level_below_the_valence_band_top_eV": {"300 K": [-0.09, -0.02, 0.07, 0.3], "600 K": [-0.22, -0.11, 0.03, 0.29], "900 K": [-0.26, -0.2, -0.02, 0.26]}, "conductivity_mass_in_electron_masses": {"300 K": [0.51, 0.51, 0.52, 0.64], "600 K": [0.54, 0.54, 0.55, 0.66], "900 K": [0.58, 0.58, 0.59, 0.7]}, "seebeck_mass_in_electron_masses": {"300 K": [1.0, 1.0, 1.0, 1.2], "600 K": [1.1, 1.1, 1.1, 1.3], "900 K": [1.1, 1.1, 1.2, 1.4]}, "highest_power_factor_over_relaxation_time_1e10_W_per_m_K2_s": {"300 K": 8.7, "600 K": 25, "900 K": 49}, "doping_at_that_power_factor_per_cm3": {"300 K": 1e+20, "600 K": 3e+20, "900 K": 1e+21}, "seebeck_coefficient_at_that_power_factor_microvolt_per_K": {"300 K": 130, "600 K": 125, "900 K": 111}, "gap_of_these_bands_eV": 0.54}, "structure": {"cell": {"a": 4.584, "c": 6.576}, "sites": [["Mo", "3c", 0.5, 0, 0], ["Si", "6i", 0.1639, 0.3278, 0]], "relaxed_in": "r²SCAN", "starting_structure": "a calculated one from the Materials Project"}, "ground_state": {"method": "r²SCAN", "program": "dft", "energy_above_hull_meV_per_atom": 30, "magnetic_order": "none"}, "notes_on_the_results": {"notes": ["The bands are r²SCAN's, corrected by a fit to HSE06's own levels at 54 k-points. Near the edges the fit misses a point that is left out of it by about 2 meV, on average.", "The bands have a gap of 0.54 eV, against a gap of 0.15 eV in r²SCAN with spin–orbit coupling.", "Within 0.3 eV of their top, the valence bands have maxima at L (3 valleys). Valleys with a barrier of under 15 meV between them count as one.", "The undoped crystal's own electrons and holes change the coefficient by 10 μV/K or more up to 10¹⁸ per cm³ at 600 K and up to 10¹⁹ at 900 K, and the second set's often at heavier doping and lower temperature too. Those values hang on the gap, and on giving electrons and holes the same relaxation time.", "The highest power factor is sought among the dopings of 10¹⁷ to 10²¹ per cm³ that give the coefficient the carriers' own sign, and leave the Fermi level within 0.5 eV of the gap. At 900 K it is still rising at one of those limits.", "The remaining notes are on the crystal's structure and ground state.", "The crystal lies 30 meV per atom above another structure of this formula, a measured one (COD 1010282) in space group I4/mmm."]}, "run_times": {"this_property": ["r²SCAN+SOC single point with band energies, 4 runs (9 atoms, 245 k-points): from 8 s (bands at 8 k-points) to 21 s (bands at 95 k-points) on 16 vCPUs, summing to 59 s.", "r²SCAN+SOC single point with band energies (9 atoms, 245 k-points, bands at 4 k-points): 18 s on 4 vCPUs (AMD EPYC).", "Gaussian-process model of a hybrid's correction to the bands, 3 runs: 1 s each on 4 vCPUs (AMD EPYC), summing to 3 s.", "HSE06+SOC single point with band energies, 2 runs (9 atoms, 48 k-points, light settings): 80 s (bands at 20 k-points) and 95 s (bands at 26 k-points) on 16 vCPUs (AMD EPYC).", "BoltzTraP2, band interpolation and Boltzmann transport (9 atoms, 12 bands, 115 irreducible k-points): 6 s on 4 vCPUs (AMD EPYC).", "BoltzTraP2, band interpolation and search for valleys (9 atoms, 12 bands, 115 irreducible k-points): 3 s on 4 vCPUs (AMD EPYC).", "Together these used 64 vCPU-minutes."]}}